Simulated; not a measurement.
{"series": "Mo(CH3)Cl* → Mo(CH3)* + Cl*, on the clean faces of conductors", "what_changes": "the face", "about": "These values are gathered from the members' own records, and the series may have further members that aren't given here. A pair of members is compared in the methods that have both. The methods disagree on it if two put it in opposite orders, each by more than any stated margin, and it's otherwise too close to tell if one is within that margin. Signs are counted likewise. A percentage is null where the mean size is within the margin. Agreement between methods doesn't show that they're right.", "quantities": [{"quantity": "the reaction's energy, in eV", "methods_and_checks": ["Plane-wave PAW DFT. rev-vdW-DF2 made the structures and vibrations, from starts that learned potentials proposed, and r²SCAN+rVV10, optB88-vdW and RPBE are single points on those structures. optB88-vdW is close kin to rev-vdW-DF2, so their agreement shows little, and RPBE has no dispersion, so it binds large fragments too weakly. A star marks what is adsorbed. Each fragment is alone in its cell on a clean face, where a film that grows is crowded and rough. Energies are electronic, with no zero-point energy unless they say so. Against 9 binding energies of H, O and small molecules on Ru, Rh and Ir, derived from measurements, the mean absolute error was 0.33 eV (29% of the mean size) in rev-vdW-DF2, 0.49 (43%) in r²SCAN+rVV10, 0.33 (29%) in optB88-vdW and 0.29 (25%) in RPBE. In rev-vdW-DF2, all of them were too strong. RPBE's error is mostly that of NH₃ and two alkanes, which it binds too weakly or not at all. In rev-vdW-DF2, 7 differences between them of over 0.2 eV (0.61 on average) were 25% off, and 100% had the right sign. So rev-vdW-DF2 missed our pass mark (0.2 eV and 25%, with differences under 50% off and 85% right in sign). Trends between faces are barely tested. No measured case had a halogen, a precursor or a large ligand, or was on Mo or a compound. In all 26 whole reactions that were checked against tabulated enthalpies (of metal halides, carbonyls and RuO₄), all four methods put the way from the gaseous precursor to the film too far uphill, by a mean 1.6 to 1.9 eV a molecule (47% to 57% of the mean size). Their spread doesn't show this error, and how it's shared among the steps is unknown."], "members": [{"member": "Mo(110)", "rev-vdW-DF2": 0.26, "r²SCAN+rVV10": 0.27, "optB88-vdW": 0.27, "RPBE": 0.33}, {"member": "Mo(321)", "rev-vdW-DF2": -0.3, "r²SCAN+rVV10": -0.38, "optB88-vdW": -0.3, "RPBE": -0.43}], "agreement": {"margin": 0.05, "all methods but RPBE": {"on_each_member's_sign": {"agree": 2, "disagree": 0}, "on_each_pair's_order": {"agree": 1, "disagree": 0}}, "all methods": {"on_each_member's_sign": {"agree": 2, "disagree": 0}, "on_each_pair's_order": {"agree": 1, "disagree": 0}}, "r²SCAN+rVV10 against rev-vdW-DF2": {"on_each_member's_sign": {"agree": 2, "disagree": 0}, "on_each_pair's_order": {"agree": 1, "disagree": 0}, "mean_difference": -0.035, "mean_absolute_difference_as_percent_of_the_mean_size": 16.1, "mean_absolute_difference_in_changes_between_members_as_percent_of_their_mean_size": 16.1}, "optB88-vdW against rev-vdW-DF2": {"on_each_member's_sign": {"agree": 2, "disagree": 0}, "on_each_pair's_order": {"agree": 1, "disagree": 0}, "mean_difference": 0.005, "mean_absolute_difference_as_percent_of_the_mean_size": 1.8, "mean_absolute_difference_in_changes_between_members_as_percent_of_their_mean_size": 1.8}, "RPBE against rev-vdW-DF2": {"on_each_member's_sign": {"agree": 2, "disagree": 0}, "on_each_pair's_order": {"agree": 1, "disagree": 0}, "mean_difference": -0.03, "mean_absolute_difference_as_percent_of_the_mean_size": 35.7, "mean_absolute_difference_in_changes_between_members_as_percent_of_their_mean_size": 35.7}}}, {"quantity": "the barrier, as the rise from the reactants to the highest of them, the top and the products, in eV", "methods_and_checks": ["Plane-wave PAW DFT. rev-vdW-DF2 made the structures and vibrations, from starts that learned potentials proposed, and r²SCAN+rVV10, optB88-vdW and RPBE are single points on those structures. optB88-vdW is close kin to rev-vdW-DF2, so their agreement shows little, and RPBE has no dispersion, so it binds large fragments too weakly. A star marks what is adsorbed. Each fragment is alone in its cell on a clean face, where a film that grows is crowded and rough. Energies are electronic, with no zero-point energy unless they say so. Against 15 barriers of small molecules on Ru, Rh, Ir and NiAl, derived from measurements (three are those of functionals that match molecular beams, one of them RPBE), the mean absolute error was 0.41 eV (46% of the mean size) in rev-vdW-DF2, 0.50 (55%) in r²SCAN+rVV10, 0.35 (39%) in optB88-vdW and 0.16 (18%) in RPBE. On average rev-vdW-DF2 put the 7 from the gas 0.56 eV (77%) too low, the 5 splittings on the surface 0.29 eV (31%) too low and the 3 recombinations 0.28 eV (22%) too high. In rev-vdW-DF2, 29 differences between them of over 0.2 eV (0.87 on average) were 58% off, and 86% had the right sign. So rev-vdW-DF2 missed our pass mark (0.2 eV and 25%, with differences under 50% off and 85% right in sign). RPBE met it. Trends between faces are barely tested. No measured case had a halogen, a precursor or a large ligand, or was on Mo or a silicide. In all 26 whole reactions that were checked against tabulated enthalpies (of metal halides, carbonyls and RuO₄), all four methods put the way from the gaseous precursor to the film too far uphill, by a mean 1.6 to 1.9 eV a molecule (47% to 57% of the mean size). Their spread doesn't show this error, and how it's shared among the steps is unknown."], "members": [{"member": "Mo(110)", "rev-vdW-DF2": 0.36, "r²SCAN+rVV10": 0.38, "optB88-vdW": 0.38, "RPBE": 0.47}, {"member": "Mo(321)", "rev-vdW-DF2": 0.07, "r²SCAN+rVV10": 0.06, "optB88-vdW": 0.05, "RPBE": 0.03}], "agreement": {"margin": 0.05, "all methods but RPBE": {"on_each_member's_sign": {"agree": 1, "disagree": 0, "too_close_to_tell": 1}, "on_each_pair's_order": {"agree": 1, "disagree": 0}}, "all methods": {"on_each_member's_sign": {"agree": 1, "disagree": 0, "too_close_to_tell": 1}, "on_each_pair's_order": {"agree": 1, "disagree": 0}}, "r²SCAN+rVV10 against rev-vdW-DF2": {"on_each_member's_sign": {"agree": 2, "disagree": 0}, "on_each_pair's_order": {"agree": 1, "disagree": 0}, "mean_difference": 0.005, "mean_absolute_difference_as_percent_of_the_mean_size": 7.0, "mean_absolute_difference_in_changes_between_members_as_percent_of_their_mean_size": 10.3}, "optB88-vdW against rev-vdW-DF2": {"on_each_member's_sign": {"agree": 1, "disagree": 0, "too_close_to_tell": 1}, "on_each_pair's_order": {"agree": 1, "disagree": 0}, "mean_difference": 0.0, "mean_absolute_difference_as_percent_of_the_mean_size": 9.3, "mean_absolute_difference_in_changes_between_members_as_percent_of_their_mean_size": 13.8}, "RPBE against rev-vdW-DF2": {"on_each_member's_sign": {"agree": 1, "disagree": 0, "too_close_to_tell": 1}, "on_each_pair's_order": {"agree": 1, "disagree": 0}, "mean_difference": 0.035, "mean_absolute_difference_as_percent_of_the_mean_size": 34.9, "mean_absolute_difference_in_changes_between_members_as_percent_of_their_mean_size": 51.7}}}]}